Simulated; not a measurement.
{"material": "amorphous Ge₃₃Si₈S₃₀Se₂₉", "nominal_atomic_percent": {"Ge": 33.0, "S": 30.0, "Se": 29.0, "Si": 8.0}, "how_its_cells_were_made": "A learned potential (a NEP) cooled 6 melts of about 100 atoms (starting temperature 1200 K) at 0.7 K/ps, under 0.3 GPa, and another, PET-MAD, annealed them. VASP, in r²SCAN+rVV10 without spin, then relaxed each glass's atoms and volume at 0 K. The melts were cooled under a load, which was chosen to bring six trial glasses near their measured densities. So fast a quench leaves more disorder than a real glass has, and the composition may really crystallise or unmix.", "cell": "Number 3 of 6. One cell's values scatter about the glass's.", "atoms_in_the_cell": {"Ge": 33, "S": 30, "Se": 29, "Si": 8}, "structure": {"method": "A learned potential's quench, last relaxed in r²SCAN+rVV10 by our DFT code.", "cubic_cell_side_angstrom": 13.81, "positions_angstrom": {"Ge": [[11.65, 6.03, 3.84], [12.86, 6.14, 9.15], [13.54, 13.37, 1.72], [0.66, 6.76, 11.0], [11.96, 11.89, 3.22], [2.59, 1.34, 10.68], [6.81, 2.34, 4.81], [5.2, 10.19, 12.74], [12.27, 9.95, 8.63], [3.22, 13.68, 1.31], [1.89, 12.84, 5.12], [11.11, 1.37, 13.31], [8.11, 5.43, 2.5], [5.65, 4.72, 7.04], [9.89, 3.28, 6.74], [5.81, 7.36, 0.08], [5.15, 11.63, 4.27], [9.1, 13.59, 5.31], [1.1, 1.62, 12.89], [12.8, 9.75, 12.25], [7.97, 9.84, 2.46], [6.72, 12.25, 13.32], [2.25, 7.86, 12.95], [4.91, 1.78, 12.94], [8.95, 4.23, 12.05], [4.84, 8.09, 6.19], [7.39, 4.24, 0.22], [8.58, 9.86, 11.35], [6.14, 10.79, 7.73], [12.82, 7.63, 0.79], [10.54, 2.52, 3.16], [2.23, 8.8, 6.02], [3.39, 8.82, 9.35]], "S": [[3.58, 6.51, 3.43], [11.71, 4.19, 9.26], [3.56, 0.14, 6.13], [7.36, 0.33, 3.99], [7.08, 7.49, 1.88], [4.56, 2.58, 10.92], [8.68, 3.54, 4.64], [6.04, 11.04, 2.21], [10.54, 7.48, 5.16], [11.64, 11.62, 12.76], [6.19, 9.82, 5.45], [8.77, 6.14, 10.88], [11.08, 11.79, 8.83], [9.05, 5.35, 7.5], [2.57, 10.21, 7.82], [6.89, 2.01, 0.16], [11.66, 9.73, 2.0], [0.64, 9.44, 13.81], [3.14, 13.21, 9.55], [11.13, 7.89, 8.64], [5.97, 5.21, 9.18], [1.29, 13.1, 13.79], [12.71, 1.65, 1.24], [1.63, 3.97, 3.76], [12.87, 9.73, 6.49], [6.45, 8.42, 11.95], [10.11, 12.61, 1.91], [8.75, 9.98, 0.1], [8.32, 9.87, 8.2], [3.46, 4.6, 6.53]], "Se": [[2.58, 10.69, 4.23], [10.54, 5.93, 1.79], [3.23, 10.2, 11.31], [1.65, 2.29, 8.64], [11.49, 7.86, 12.35], [5.08, 3.11, 3.37], [1.3, 5.76, 0.59], [8.48, 13.64, 7.62], [13.6, 6.17, 6.87], [11.19, 0.72, 4.8], [4.03, 8.78, 0.79], [1.24, 0.55, 3.41], [13.76, 7.26, 3.67], [0.19, 10.14, 10.2], [2.61, 6.63, 9.46], [5.34, 5.2, 13.17], [6.38, 2.45, 7.11], [4.46, 13.28, 12.75], [11.27, 4.01, 12.89], [8.46, 2.77, 10.23], [0.85, 4.27, 11.37], [0.39, 12.97, 6.93], [7.26, 11.82, 10.93], [3.14, 2.36, 0.63], [6.44, 6.35, 5.52], [5.62, 8.44, 8.59], [11.89, 3.89, 4.85], [12.53, 1.17, 11.13], [9.56, 11.27, 5.26]], "Si": [[3.58, 4.57, 4.41], [12.58, 3.42, 11.03], [9.39, 11.53, 7.53], [12.03, 7.76, 6.62], [2.24, 0.26, 7.85], [1.62, 5.87, 2.8], [8.1, 4.85, 9.31], [10.55, 10.94, 0.69]]}}, "density": {"method": "The volume that VASP's r²SCAN+rVV10 gave after the learned potential's quench.", "known_error": "It was about 4% under the measured density in 32 chalcogenide glasses and films.", "g_per_cm3": 3.7}, "thermal_conductivity": {"method": "Calculated by the harmonic theory of Allen and Feldman, in r²SCAN+rVV10 without spin, by our plane-wave PAW DFT code. That relaxed the cell's atoms again at its volume, to 0.003 eV/Å, and found its force constants by perturbation theory, at 300 eV and Γ. They were interpolated to 4×4×4 wavevectors, with the long-ranged forces of the Born charges. A mode's diffusivity sums its couplings to the others by the heat flux, and we gave that sum's delta function a Gaussian's standard deviation of 0.52 meV, which is four spacings of the lower half of the modes. The modes have Bose–Einstein statistics, and the structure is frozen at every temperature. Anharmonicity, the long free paths of sound waves, any electrons' heat and a film's interfaces are left out.", "known_error": "It usually reads low, and it failed its check on changes. For about 35 chalcogenide glasses and films at room temperature, it gave a median of about 0.75 of the measured value, and 0.6 to 1.15 for eight in ten. Most bulk selenides read about 0.7, as did Ge₂Sb₂Te₅, the best-measured film, while one laboratory's films and two Te-rich glasses mostly read high. It followed the changes among bulk Ge–Ga–Se glasses, but among like tellurides it did worse than assuming none. Other temperatures are unchecked, and many such glasses soften or crystallise below 600 K.", "at_300_k_w_per_m_k": 0.211, "along_x_y_and_z_at_300_k_w_per_m_k": [0.218, 0.189, 0.226], "by_temperature_w_per_m_k": {"100 K": 0.18, "150 K": 0.197, "200 K": 0.204, "250 K": 0.209, "300 K": 0.211, "400 K": 0.214, "500 K": 0.215, "600 K": 0.216}}, "dielectric_response": {"method": "Perturbation theory in r²SCAN+rVV10 by our DFT code, on one shifted k-point, with the ions' part from the harmonic modes at Γ. One soft mode can dominate that part in a cell.", "known_error": "These weren't checked against measurements, and defect levels in a quenched cell's gap can inflate them. In 99 chalcogenide cells the electronic constant was a median 6% above that of a method in VASP, and the static one 9%.", "electronic_dielectric_constant": 7.02, "static_dielectric_constant": 13.3, "mean_born_charges_e": {"Ge": 2.34, "S": -1.8, "Se": -1.52, "Si": 2.64}}, "run_times": ["r²SCAN+rVV10 relaxation, perturbation theory with a field and Allen–Feldman sums in our DFT code (100 atoms): 678 s on 16 vCPUs (AMD EPYC)."]}